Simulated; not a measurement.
{"formula": "TiO2", "space_group": "Pbca", "property": "vacancy", "of": {"defect": "O vacancy", "site": ["O", "8c", 0.1829, 0.5103, 0.3511], "charge": 0}, "method": {"name": "r²SCAN supercell, relaxed in a fixed cell", "program": "dft", "known_error": "In 25 pure metals the vacancy's energy was 0.3 eV from the measured one on average and up to 1.1 eV off, and O's in twelve oxides 0.8 eV and up to 1.9; no alloy or metallic compound was checked, and of magnetic compounds only two oxides, whose O vacancies were 0.3 and 0.9 eV too high."}, "notes": ["It is in a supercell of 96 atoms that repeats every 10.7 Å.", "In the compound the chemical potential of O is at most its element's, and wherever it is lower, the vacancy costs less by as much.", "This functional tends to spread electrons that may really be localised, with a distortion and a deep level, and no starting structure was made to localise one.", "Only the neutral defect was calculated, though in a crystal with a gap a charged one may cost less.", "An element's sites are numbered in the order in which the structure lists them.", "The remaining notes are on the crystal's structure and ground state.", "The gap in r²SCAN is typically 20 to 30% too narrow, by our tests."], "caution": "Some of these results are doubtful; see the notes after them.", "structure": {"cell": {"a": 5.135, "b": 9.189, "c": 5.454}, "sites": [["Ti", "8c", 0.1382, 0.129, 0.0944], ["O", "8c", 0.0353, 0.7302, 0.11], ["O", "8c", 0.1829, 0.5103, 0.3511]], "relaxed_in": "r²SCAN", "starting_structure": "a measured one from the Crystallography Open Database"}, "values": {"formation_energy_with_its_atom_put_in_its_element_eV": 5.0, "the_same_with_no_atom_moved_eV": 5.8, "element_as": "O₂ molecules", "change_of_net_moment_muB": 0.0}, "ground_state": {"method": "r²SCAN", "program": "dft", "energy_above_hull_meV_per_atom": 0, "magnetic_order": "none"}, "notes_on_the_results": {"notes": ["Of the sites that DFT relaxed, the cheapest is O2.", "Relaxing moves the nearest atoms: 3 Ti by 0.18 to 0.38 Å outwards.", "The crystal's gap in r²SCAN is 2.74 eV, and the vacancy leaves 2.0 electrons in the conduction band or near it. Electrons or holes crowd the band of so small a cell, and an estimate of that, 0.13 eV, has been taken off the energy. Even so, the vacancy's energy can lie 0.5 eV from a lone one's.", "A learned potential (PET-OMat) gave DFT its first guesses, and found no other low minimum by pushing the atoms around this vacancy. From the undistorted crystal, DFT reached the same energy. Also relaxed: O1, 0.45 eV higher (its largest move is Ti's 0.37 Å and its highest filled level lies about 2.8 eV above the valence band)."]}, "run_times": {"this_property": ["The learned potential PET-OMat, relaxations of a supercell with a vacancy (95 atoms, 2 defect positions): 87 s on 16 vCPUs (AMD EPYC).", "r²SCAN relaxation in a fixed cell, 7 runs (9 k-points): from 33 s (96 atoms, 5 steps) to 2.3 min (95 atoms, spin-polarised, 5 steps) on 16 vCPUs (AMD EPYC), summing to 11 min.", "r²SCAN single point, 11 runs (95 atoms): from 27 s (9 k-points) to 3.3 min (9 k-points, spin-polarised) on 16 vCPUs (AMD EPYC), summing to 14 min.", "r²SCAN single point, 2 runs (24 atoms): 6 s (36 k-points) and 10 s (64 k-points) on 4 vCPUs (AMD EPYC).", "Together these used 7.0 vCPU-hours.", "Its runs, timed or not, include those on the perfect crystal, but not any shared ones behind its element's energy."]}}